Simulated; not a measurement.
{"what": "Modifying a surface, as before an etch: added S, on bare Rh(111)", "coverage": "3 S atoms in the cell, which is 4.0 per nm², or 1/4 for each (1×1) cell of the unreconstructed face", "series": "The coverage changes, through 1, 3, 4, 6, 9 and 12 in the cell.", "method": "Plane-wave PAW DFT in our DFT code, with a smooth cutoff centred on 570 eV, a shifted 4×4 mesh, a dipole correction, and Gaussian smearing of 0.2 eV, extrapolated to zero. Slabs and gases were relaxed in r²SCAN+rVV10. RPBE and rev-vdW-DF2 are single points on the r²SCAN+rVV10 structures and lattice, and of those only rev-vdW-DF2 has dispersion. The cell keeps the untreated lattice, so a modified layer can be strained. Energies have no zero-point, thermal or spin–orbit terms, and none is a barrier. Each slab's energy had a search for lower electronic states, spin-polarised ones included. Each gas is the lowest of a few shapes, in each functional's own lowest spin, which needn't be the measured ground state.", "starting_surface": "Rh₆₀, over 74.6 Å². The slab was cut from the bulk crystal, with 5 atomic layers. The lowest 2 are held at the bulk's places.", "search": "Basin hopping with short anneals, on the learned potentials PET-MAD-XS and PET-MAD-S (1.6), which have no spin, tried 8,188 structures, with the added atoms on the surface, in its bonds and beneath it. The lowest structures with other added elements were also tried here, first on a learned potential. The surface's own atoms could move, but none was added or lost. A structure didn't count if a molecule had come off, if two like added atoms had bonded, if one lay among the held atoms, or if it stood over 6 Å above the starting top. DFT calculated 16 of them and relaxed 8, with PET-MAD-S choosing the optimiser's steps. The lowest in this cell needn't be the real surface's form, nor one that it can reach.", "known_errors": "This kind's check against measurements passed for structures, and missed for energies and levels. In r²SCAN+rVV10, 25 bond lengths of adatoms on metals, Si and Ge were off by a mean 1.3% (0.03 Å), and the commonest site was right in all 30 layers, though for I on Ni(100) the lowest structure was a rebuilt one, and not the measured overlayer. It overbound H, O, Cl and I on metals by a mean 12% of the bond to the free atom (0.41 eV in 14 cases, against a mark of 8%), and by 28% in the four with a halogen. On those 14, rev-vdW-DF2 erred by 12% and RPBE by 5%. They take the lowest calculated coverage, which can be below the measured one. In r²SCAN+rVV10, eight changes of a work function, ionisation energy or electron affinity were off by a mean 38% (0.51 eV, against a mark of 25%), and 11 of 12 measured signs were right. The largest error was 87% (2.6 eV), for O on diamond, where the search found a rebuilt layer that the real surface needn't have. Against nine measured enthalpies of reactions among main-group gases, the bare electronic energies were off by a mean 2% (0.16 eV) in r²SCAN+rVV10, 8% in RPBE, 5% in rev-vdW-DF2 and 2% in HSE06. Against four of tungsten's fluorides, which also lack spin–orbit coupling, r²SCAN+rVV10 overbound by a mean 7% (0.9 eV). Removal energies haven't been checked against measurements, and aren't etch rates. They can jump by several eV between coverages, with how well the hole heals. Of about 1,600 whose remaining atoms another calculation also reached, a fifth were over 10% lower with the rest in its lowest known form. RPBE's removal energies can be far below the others'. In one test each on Si, TiN and HfO₂, relaxing the slabs in RPBE at its own volume raised them by 1, 5 and 19% (up to 0.65 eV), which closed under a fifth of that difference. A second search, twice as hard and from another seed, ended over 0.05 eV a cell above or below the first in 3 of 78 plain overlayers, and in 33 of 76 rebuilt layers. Those 33 differed by a median 3% of the mean reaction energy (0.04 eV), and four by over 10%. On the same structures and one k-point, VASP differed from our DFT code by a mean 0.7% in both 173 reaction energies (0.01 eV) and 100 removal energies (0.03 eV).", "doubts": ["Some of these results are doubtful; see the notes after them."], "lowest_structure_in_r²SCAN+rVV10": "The added atoms lie on the surface, and break none of its back bonds.", "reaction_energies_eV (negative is downhill)": [{"reaction": "1/2 S₂(g) → S(surface)", "mean_from_the_starting_surface": {"r²SCAN+rVV10": -3.28, "RPBE": -2.52, "rev-vdW-DF2": -3.08}, "methods_on_its_sign": "they agree", "mean_from_1_to_3_in_the_cell": {"r²SCAN+rVV10": -3.26, "RPBE": -2.47, "rev-vdW-DF2": -3.05}}, {"reaction": "S(g) → S(surface)", "mean_from_the_starting_surface": {"r²SCAN+rVV10": -5.7, "RPBE": -4.86, "rev-vdW-DF2": -5.55}, "methods_on_its_sign": "they agree"}, {"reaction": "H₂S(g) → S(surface) + H₂(g)", "mean_from_the_starting_surface": {"r²SCAN+rVV10": -2.46, "RPBE": -1.75, "rev-vdW-DF2": -2.32}, "methods_on_its_sign": "they agree"}], "taking_off_an_atom": {"about": "The energy to take one atom of the surface into the gas, alone or with ligands from within 5 Å. PET-MAD-S ranked up to 12 unlike atoms that have enough within that reach, mostly with only their own and the nearest others, and DFT relaxed what the easiest of those left behind. That had no further search, so each value is an upper bound on its reaction's energy in this cell. A lone atom was taken from a modified site. Bonds and moves are net changes, since a like atom can drop into the hole. Only these products were tried.", "from_this_surface": [{"leaves_as": "Rh(g)", "its_unpaired_electrons_in_r²SCAN+rVV10": 3, "energy_eV": {"r²SCAN+rVV10": 7.51, "RPBE": 6.44, "rev-vdW-DF2": 7.7}, "methods_on_the_sign": "they agree", "bonds_cut": {"Rh–Rh": 9, "Rh–S": 1}, "net_bonds_gained_by_the_rest": {"Rh–S": 1}, "atoms_tried": 1, "largest_move_of_the_rest_Å": 1.07, "doubts": ["Some of these results are doubtful; see the notes after them."], "notes_on_the_results": {"doubts": ["It's magnetic in r²SCAN+rVV10 (6.3 μB over all atoms) but hardly or not at all in RPBE, so that may be r²SCAN's known excess of magnetism."]}}], "from_the_starting_surface": [{"leaves_as": "Rh(g)", "its_unpaired_electrons_in_r²SCAN+rVV10": 3, "energy_eV": {"r²SCAN+rVV10": 7.18, "RPBE": 6.11, "rev-vdW-DF2": 7.41}, "methods_on_the_sign": "they agree", "bonds_cut": {"Rh–Rh": 9}, "atoms_tried": 1, "largest_move_of_the_rest_Å": 0.04, "doubts": ["Some of these results are doubtful; see the notes after them."], "notes_on_the_results": {"doubts": ["It's magnetic in r²SCAN+rVV10 (10.7 μB over all atoms) but hardly or not at all in RPBE, so that may be r²SCAN's known excess of magnetism.", "In r²SCAN+rVV10 the program warned of: unconfirmed state.", "In RPBE the program warned of: unconfirmed state.", "In rev-vdW-DF2 the program warned of: unconfirmed state."]}}]}, "the_modified_layer": {"about": "All in r²SCAN+rVV10, as means over each group. For the surface's own atoms, two numbers are the values before and after the modification. Bonds are judged by distance. A back bond joins two of the starting surface's atoms, other than H and terminal groups, and counts as broken once it's 25% longer or another atom has gone into it. ICOHP (more negative for a stronger covalent bond, and not a bond energy) and the bond order ICOBI come from our DFT code's own, still provisional projection, and compare only between bonds of the same elements. Bader's charges are left out where their basins are in doubt. Löwdin's depend on the projection, and show only trends.", "added_atoms": [{"atoms": "3 S, bonded to 3 Rh, in an hcp hollow", "height_over_those_Å": 1.59, "Bader_charge_e": -0.28, "Löwdin_charge_e": -0.1, "S–Rh": {"length_Å": 2.243, "ICOHP_eV": -3.4, "ICOBI": 0.56}}], "lowest_and_highest_added_atom_over_the_starting_top_Å": [1.67, 1.67], "mean_distance_to_the_nearest_like_added_atom_Å": {"S": 5.36}, "the_surface's_atoms": [{"atoms": "9 Rh, bonded to 1 S of the added atoms", "rise_Å": 0.08, "Bader_charge_e": [-0.05, 0.06], "change_of_Löwdin_charge_e": 0.09, "size_of_the_Hirshfeld_moment_μB": [0.26, 0.01], "back_bonds_an_atom": {"before": 9.0, "kept": 9.0}, "kept_back_bonds": {"to": "Rh", "length_Å": [2.668, 2.692], "ICOHP_eV": [-1.27, -1.15], "ICOBI": [0.255, 0.225]}}], "broken_back_bonds_in_the_cell": 0, "the_cell's_net_and_summed_absolute_moments_μB": {"before": [8.81, 10.3], "after": [4.24, 6.4], "note": "5.3 of that last sum lies on the held atoms at the slab's back, and not in the modified layer."}}, "levels_eV": {"work_function_before_and_after": {"r²SCAN+rVV10": [5.24, 5.31], "RPBE": [4.99, 5.04], "rev-vdW-DF2": [5.44, 5.35]}, "its_change": {"r²SCAN+rVV10": 0.07, "RPBE": 0.05, "rev-vdW-DF2": -0.09}}, "other_structures": {"others_that_r²SCAN+rVV10_relaxed_to_within_0.01_to_0.2_eV_a_cell": 4, "some_with_other_sites_or_bonds (which needn't be the next lowest)": [{"r²SCAN+rVV10_energy_above_this_one_eV_a_cell": 0.0, "added_atoms": "3 S bonded to 3 Rh, in an fcc hollow. Broken bonds of the surface's own: 0."}, {"r²SCAN+rVV10_energy_above_this_one_eV_a_cell": 0.72, "added_atoms": "3 S bonded to 3 Rh. Broken bonds of the surface's own: 51. New ones: 51."}]}, "structure": {"about": "Relaxed in r²SCAN+rVV10, in Cartesian Å, and without its 36 deepest atoms.", "cell": [[9.279, 0.0, 0.0], [-4.639, 8.036, 0.0], [0.0, 0.0, 28.0]], "added": ["S 7.73 0.00 12.36", "S 3.09 2.68 12.36", "S -1.55 5.36 12.36"], "others": ["Rh -0.75 3.98 10.78", "Rh 3.89 6.66 10.78", "Rh 6.15 5.36 10.78", "Rh 1.51 2.68 10.78", "Rh 1.51 8.04 10.78", "Rh 3.89 1.31 10.78", "Rh -0.75 1.37 10.77", "Rh 3.89 4.05 10.77", "Rh -0.75 6.73 10.77", "Rh 1.55 0.00 10.65", "Rh 1.55 5.36 10.65", "Rh 6.19 2.68 10.65", "Rh -3.87 6.70 8.55", "Rh 0.77 4.02 8.55", "Rh 5.41 1.34 8.55", "Rh -1.55 8.04 8.55", "Rh 0.77 1.34 8.55", "Rh 7.73 2.68 8.55", "Rh 0.77 6.69 8.55", "Rh 3.09 5.36 8.55", "Rh 5.41 4.02 8.55", "Rh -1.55 5.36 8.53", "Rh 3.09 2.68 8.53", "Rh 3.09 8.04 8.53"]}, "notes_on_the_results": {"doubts": ["It's magnetic in r²SCAN+rVV10 (6.4 μB over all atoms) but hardly or not at all in RPBE, so that may be r²SCAN's known excess of magnetism.", "Of the starting surface: It's magnetic in r²SCAN+rVV10 (10.3 μB over all atoms) but hardly or not at all in RPBE, so that may be r²SCAN's known excess of magnetism."]}, "run_times": ["r²SCAN+rVV10 relaxation of the starting surface in our DFT code, with other functionals' single points (60 atoms): 2,460 s on 16 vCPUs (AMD EPYC).", "r²SCAN+rVV10 relaxations of a gas in our DFT code, with other functionals' single points, 5 runs (1 to 3 atoms): 29 to 671 s each on 8 vCPUs (AMD EPYC).", "relaxations with the treatment undone, on the learned potential PET-MAD-S (1.6): 22 s on 32 vCPUs (Intel Xeon).", "r²SCAN+rVV10 relaxations of the surfaces that products leave behind, in our DFT code, with other functionals' single points, 2 runs (59 to 62 atoms): 1,301 to 1,596 s each on 32 vCPUs (AMD EPYC).", "basin hopping on the learned potentials PET-MAD-XS and PET-MAD-S (1.6), 2 runs (63 atoms): 611 to 629 s each on 16 vCPUs (Intel Xeon).", "r²SCAN+rVV10 relaxations of a coverage's candidates in our DFT code, with other functionals' single points (63 atoms): 7,848 s on 32 vCPUs (AMD EPYC).", "relaxations with a learned potential, and not DFT (63 atoms): 1 s on one shared H100."]}